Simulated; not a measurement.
{"what": "The least recoil energy that knocks HfF off a surface, as in sputtering and in the ion step of plasma atomic layer etching", "surface": "aminated monoclinic HfO₂(001), with 3.8 bridging NH₂ and 3.8 bridging OH per nm², then modified (added HF: 8 in the cell, or 7.6 per nm²)", "kick": "It's given to the group HfF, led by its Hf, along the outward normal. All its atoms get the same velocity, whereas a real collision usually hits one. Of a recoil of the Hf alone, only 90% would be the motion of the group as a whole, so its threshold could be quite different.", "series": "Other records change the material, its ending, the modifier, its coverage, the kicked atoms or the angle.", "method": "Born–Oppenheimer molecular dynamics in plane-wave PAW DFT, with r²SCAN in VASP, a cutoff of 400 eV and no dipole correction. It has Γ alone, Gaussian smearing of 0.08 eV, whose free energy it follows, and the PAW files F, H, Hf_pv, N and O.", "search": "The kicked atoms are given one common velocity, and the rest start still, at 0 K. Velocity Verlet moves them on VASP's forces, with no thermostat and a time step that keeps each move under about 0.1 Å. As bonds stretch, the electrons are solved again from spin-polarised starts, and a lower state is taken. A trial near the threshold then goes back to about where that state became the lower. The energy that it still gains is added to the outward motion of the kicked atoms and their ligands. A trial ends once the leading atom has turned back, or has come clear, with whatever it carries, by 2.5 Å more than the covalent radii's sum and at least 4 Å, or by 0.8 Å less once it's over the whole slab and pulled by under 0.2 eV/Å. One that does neither in 1.6 ps or 700 steps, or that nears the slab's next image, counts as not leaving. One that is clear counts as leaving if it has energy to spare. That is its kinetic energy along the normal, less the binding that remains and the numerical drift of the total energy, of which a hot molecule, or one with atoms that weren't kicked, is charged only its rise's share. The binding comes from the slab and the fragment calculated apart, each neutral and as it stands. Kicks are tried until one that takes it off and one that doesn't lie within 6%. That assumes that a stronger kick never does less, which can fail where the atom runs into others or can take them with it. Where that seemed likely, a weaker kick was tried too.", "limits": "This is one site and one direction, and counts only the first flight. What leaves is taken to be neutral, and the electrons stay in their lowest state that was found. Their total spin is free to change, which a real flight may be too quick for, and would then cost more. There are no vibrations, which would spread the threshold, and no spin–orbit coupling, which would lower it for a heavy open-shell atom. It isn't the ion energy at which sputtering begins, since an ion passes on only part of its energy, and that has to be turned outwards.", "check_against_measurements": "Three thresholds in r²SCAN were checked against electron-beam damage. A threshold's largest part is the energy to free an atom, which was checked by 24 elements' cohesive energies, without zero-point or spin–orbit terms. In r²SCAN those are a mean of 0.36 eV (6%) off, and the differences between elements 0.51 eV (25%), of which 94% have the right sign. The three thresholds meet the marks that were set beforehand, and those differences miss theirs, of 20%. Neither check has a surface of this sort, so it's unchecked.", "slab": "Hf₃₂F₈H₃₂N₈O₆₄, over 106 Å². The slab was cut from the bulk crystal, with 4 trilayers, of which the lowest is held. NH₃ was split on it, at places that were sought with the learned potential PET-MAD and ranked in r²SCAN+rVV10. Its back has the same ending, which is held too. The modified layer is the lowest, in r²SCAN+rVV10 in our DFT code, of those that learned potentials proposed after 18,672 trial structures. A plasma leaves a layer that is less ordered, and often thicker. A search found a rearranged form of the unmodified surface that r²SCAN+rVV10 puts 0.52 eV a cell lower, which wasn't used. Its lattice is r²SCAN+rVV10's, from our DFT code. Its free atoms were relaxed in r²SCAN in VASP, to a largest force of 0.03 eV/Å.", "threshold_in_r²SCAN": {"eV": 15.4, "between_eV": [15.01, 15.84], "found": "as the middle of those two kicks, to within 2.7%", "the_Hf_leaves_just_above_it_as": "HfF₂(OH)₂"}, "the_kicked_atoms": {"about": "In r²SCAN, before the kick. Bonds are judged by distance, up to 1.25 times the covalent radii's sum, but none is counted between a compound's cations, and only one for an H on a non-metal. Bader's charges scatter by about 0.1 e between like atoms.", "kicked_mass_Da": 197.5, "depth_of_the_Hf_under_the_highest_atom_Å": 4.49, "bonds_to_the_rest_Å": {"Hf–O": [2.03, 2.12, 2.13, 2.17, 2.27], "Hf–F": [2.14]}, "bonds_within_the_group_Å": {"Hf–F": [1.99]}, "in_the_way": "Going straight, a kicked Hf would pass 1.81 Å from H 138. They're 3.68 Å apart at rest, and their covalent radii sum to 2.06. So it probably has to squeeze past, and the threshold may not be a measure of its bonds alone.", "Bader_charges_e": {"the_kicked_Hf": 2.7, "the_whole_group": 1.95, "mean_of_the_atoms_that_hold_it": {"F": -0.77, "O": -1.32}}, "the_slab's_gap_on_these_k_points_eV": 4.28}, "frozen_removal_energy": {"about": "The energy to take the kicked atoms far away with every atom frozen, theirs and the slab's, as single points on the r²SCAN structure. The slab and the free atoms are each neutral, and each the lowest that a few starting spins led to. The other methods start from r²SCAN's electronic states, and only rVV10 has long-range dispersion. Nothing relaxes, so it's more than a desorption energy.", "eV": {"r²SCAN": 20.73, "r²SCAN+rVV10": 21.15, "PBEsol": 20.34, "RPBE": 17.96, "HSE06": 20.77}, "the_methods": "agree that it costs energy", "spread_eV": 3.2, "spread_%_of_r²SCAN's": 15.4, "moments_in_r²SCAN_μB": {"free HfF": 1, "the slab that is left": 2.99}}, "trials_in_r²SCAN": [{"kick_eV": 12.76, "outcome": "the Hf turned back", "after_fs": 274, "steps_calculated": 183, "highest_rise_of_the_group's_centre_Å": 3.04, "drift_of_the_total_energy_%_of_the_kick": 5.5}, {"kick_eV": 15.01, "outcome": "HfF₂(OH)₂ hadn't come clear when the time ran out, though any bonds to the slab were stretched far or broken", "after_fs": 667, "steps_calculated": 701, "highest_rise_of_the_group's_centre_Å": 5.97, "drift_of_the_total_energy_%_of_the_kick": 19.9}, {"kick_eV": 15.84, "outcome": "HfF₂(OH)₂ leaves", "others_that_flew_clear_and_were_taken_out": ["NH₃, with 0.25 eV along the normal"], "after_fs": 612, "steps_calculated": 466, "highest_rise_of_the_group's_centre_Å": 9.0, "binding_that_remains_eV": 0.04, "spare_eV": 1.35, "drift_of_the_total_energy_%_of_the_kick": 11.7}, {"kick_eV": 16.25, "outcome": "HfF₂(OH)₂ leaves", "others_that_flew_clear_and_were_taken_out": ["NH₃, with 0.33 eV along the normal"], "after_fs": 517, "steps_calculated": 397, "highest_rise_of_the_group's_centre_Å": 8.42, "binding_that_remains_eV": -0.02, "spare_eV": 1.93, "drift_of_the_total_energy_%_of_the_kick": 7.5}, {"kick_eV": 17.59, "outcome": "HfF₂(OH)₂ leaves", "others_that_flew_clear_and_were_taken_out": ["NH₃, with 0.45 eV along the normal"], "after_fs": 400, "steps_calculated": 290, "highest_rise_of_the_group's_centre_Å": 8.24, "kinetic_energy_along_the_normal_eV": 3.91, "binding_that_remains_eV": 0.0, "spare_eV": 3.61, "drift_of_the_total_energy_%_of_the_kick": 5.5}, {"kick_eV": 29.32, "outcome": "HfF₂(NH₃)₂(OH)₂ leaves, and is so stretched that it may come apart", "after_fs": 195, "steps_calculated": 185, "highest_rise_of_the_group's_centre_Å": 6.98, "kinetic_energy_along_the_normal_eV": 14.07, "binding_that_remains_eV": 0.01, "spare_eV": 13.77, "drift_of_the_total_energy_%_of_the_kick": 2.3}], "the_slowest_flight_that_left": {"about": "In r²SCAN, after the kick of 15.84 eV. The rise, the kinetic energy and the pull are along the normal, for the centre of mass of the kicked atoms with any ligands that hung on them, less any that have broken away. Their moment is that within the PAW spheres, which hold only part of it.", "columns": ["fs", "rise_Å", "kinetic_energy_eV", "the_cell's_potential_energy_eV", "pull_back_eV_per_Å", "moment_μB"], "rows": [[13.3, 0.51, 14.25, 1.42, 4.81, 0.0], [28.3, 1.05, 11.55, 3.1, 5.16, 0.0], [43.3, 1.52, 9.02, 4.58, 5.59, 0.0], [61.3, 2.01, 6.32, 6.75, 5.14, 0.0], [83.8, 2.51, 3.82, 8.34, 5.19, 0.0], [115.3, 3.01, 1.77, 9.29, 1.87, 0.0], [154.3, 3.51, 1.88, 10.21, -1.04, 0.0], [190.3, 4.02, 2.34, 10.31, -1.67, 0.0], [220.58, 4.5, 2.68, 9.6, 1.05, 0.0], [254.33, 5.01, 1.9, 10.0, 3.36, 0.0], [304.78, 5.51, 0.74, 9.38, 0.81, 0.0], [356.1, 6.0, 1.32, 10.72, -0.33, 0.0], [395.25, 6.5, 2.11, 10.58, 0.18, 0.0], [433.7, 7.01, 1.7, 10.66, 0.92, 0.0], [479.91, 7.51, 0.97, 10.19, -1.67, 0.0], [527.52, 8.0, 1.27, 10.09, -2.14, 0.0], [568.71, 8.5, 1.33, 10.73, 1.17, 0.0], [611.75, 9.0, 1.29, 10.62, 2.6, 0.0]], "hardest_pull_eV_per_Å": 5.68, "at_a_rise_of_Å": 1.65, "as_HfF₂(OH)₂_comes_clear": {"angle_from_the_normal_deg": 14, "kinetic_energy_of_its_sideways_motion_eV": 0.11, "kinetic_energy_of_its_rotation_and_vibration_eV": 1.56, "kinetic_energy_of_the_slab_eV": 3.29, "largest_move_of_an_atom_of_the_slab_Å": 5.14}}, "tests_of_the_method": {"The frozen removal energy in r²SCAN on a shifted 2×2 mesh": {"eV": 20.76, "difference_eV": 0.03, "difference_%": 0.1}, "The frozen removal energy in r²SCAN with harder or semicore PAW files at 600 eV": {"eV": 20.58, "difference_eV": -0.15, "difference_%": -0.7}}, "structure": {"about": "In Å, with atoms counted from 0.", "cell": [[10.179, 0.0, 0.0], [0.0, 10.368, 0.0], [0.0, 0.0, 28.8]], "symbols": ["H", "H", "H", "H", "H", "H", "H", "H", "N", "N", "N", "N", "O", "O", "O", "O", "H", "H", "H", "H", "O", "O", "O", "O", "Hf", "Hf", "Hf", "Hf", "Hf", "Hf", "Hf", "Hf", "O", "O", "O", "O", "O", "O", "O", "O", "O", "O", "O", "O", "Hf", "Hf", "Hf", "Hf", "O", "O", "O", "O", "O", "O", "O", "O", "Hf", "Hf", "Hf", "Hf", "O", "O", "O", "O", "O", "O", "O", "O", "Hf", "Hf", "Hf", "Hf", "O", "O", "O", "O", "N", "N", "H", "H", "H", "F", "H", "F", "H", "H", "H", "O", "O", "O", "O", "Hf", "Hf", "Hf", "Hf", "O", "O", "O", "O", "O", "O", "O", "O", "Hf", "Hf", "Hf", "Hf", "O", "O", "O", "O", "O", "O", "O", "O", "Hf", "Hf", "Hf", "Hf", "O", "O", "O", "O", "N", "N", "H", "H", "H", "H", "H", "H", "F", "H", "F", "H", "H", "F", "F", "H", "F", "H", "H", "F", "H"], "positions": [[9.374, 1.047, 2.0], [4.287, 6.232, 2.0], [9.374, 6.232, 2.001], [4.284, 1.05, 2.001], [3.101, 7.232, 2.486], [8.188, 2.046, 2.488], [8.187, 7.23, 2.488], [3.098, 2.048, 2.49], [3.769, 6.544, 2.813], [8.857, 1.359, 2.814], [8.856, 6.543, 2.814], [3.767, 1.36, 2.815], [9.518, 9.146, 3.258], [4.428, 9.146, 3.258], [4.429, 3.962, 3.258], [9.518, 3.962, 3.258], [0.519, 5.203, 3.366], [5.608, 0.019, 3.366], [0.518, 0.019, 3.366], [5.607, 5.203, 3.37], [1.146, 5.924, 3.638], [1.145, 0.739, 3.639], [6.234, 0.739, 3.64], [6.234, 5.924, 3.642], [2.993, 4.974, 4.156], [8.082, 4.974, 4.157], [8.082, 10.158, 4.157], [2.992, 10.158, 4.157], [10.161, 2.412, 4.382], [5.071, 7.597, 4.382], [5.071, 2.412, 4.382], [10.16, 7.596, 4.382], [1.775, 3.385, 4.637], [1.775, 8.568, 4.637], [6.864, 8.569, 4.637], [6.864, 3.384, 4.637], [3.574, 6.424, 5.47], [8.664, 1.239, 5.47], [8.663, 6.423, 5.471], [3.574, 1.24, 5.471], [4.034, 9.081, 5.764], [9.122, 9.08, 5.766], [5.874, 1.689, 6.315], [0.781, 1.691, 6.315], [7.549, 2.779, 6.647], [2.458, 7.965, 6.643], [4.709, 5.403, 7.101], [9.799, 0.217, 7.103], [6.41, 4.299, 7.354], [1.325, 4.305, 7.347], [3.126, 6.517, 8.047], [8.213, 1.33, 8.058], [8.701, 9.021, 8.316], [3.615, 3.841, 8.309], [0.351, 0.87, 8.971], [5.435, 0.868, 8.978], [2.078, 4.967, 9.258], [7.154, 10.138, 9.262], [4.253, 2.381, 9.693], [9.347, 7.55, 9.695], [5.986, 3.44, 9.971], [0.884, 3.455, 9.957], [2.706, 6.465, 10.637], [7.773, 6.437, 10.66], [8.284, 9.121, 10.891], [3.194, 3.974, 10.88], [4.981, 6.923, 11.613], [10.073, 1.697, 11.597], [6.734, 2.761, 11.827], [1.609, 2.838, 11.836], [8.983, 0.164, 12.337], [3.789, 0.267, 12.352], [5.574, 4.319, 12.549], [0.453, 9.451, 12.593], [2.071, 6.43, 13.16], [7.266, 1.202, 13.161], [3.034, 7.998, 15.914], [0.373, 8.257, 15.138], [0.391, 8.834, 14.265], [3.387, 7.249, 15.31], [-0.028, 7.331, 14.889], [7.924, -1.47, 13.348], [-0.236, 8.734, 15.8], [4.424, 0.721, 14.18], [1.393, 5.713, 13.168], [7.44, 1.413, 14.088], [3.41, 7.843, 16.846], [4.034, 14.265, 5.764], [9.122, 14.264, 5.766], [5.874, 6.874, 6.316], [0.781, 6.875, 6.315], [7.549, 7.963, 6.647], [2.458, 13.15, 6.643], [4.709, 10.587, 7.101], [9.799, 5.401, 7.103], [6.41, 9.483, 7.354], [1.325, 9.489, 7.346], [3.126, 11.702, 8.048], [8.213, 6.514, 8.058], [8.701, 14.206, 8.316], [3.615, 9.025, 8.309], [0.351, 6.054, 8.971], [5.435, 6.052, 8.977], [2.078, 10.151, 9.257], [7.154, 15.322, 9.262], [4.253, 7.565, 9.692], [9.347, 12.735, 9.696], [5.986, 8.624, 9.97], [0.884, 8.639, 9.956], [2.706, 11.649, 10.636], [7.773, 11.622, 10.66], [8.284, 14.305, 10.891], [3.194, 9.159, 10.88], [4.98, 12.108, 11.614], [10.073, 6.881, 11.596], [6.734, 7.945, 11.827], [1.609, 8.022, 11.835], [8.983, 5.349, 12.337], [3.789, 5.453, 12.354], [5.574, 9.504, 12.547], [0.453, 14.634, 12.594], [2.072, 11.614, 13.159], [7.266, 6.386, 13.161], [3.024, 13.156, 15.915], [0.366, 13.439, 15.138], [0.388, 14.018, 14.266], [3.372, 12.416, 15.297], [-0.039, 12.515, 14.887], [6.096, 4.911, 13.129], [1.394, 10.897, 13.167], [1.37, 13.322, 15.523], [2.885, 3.757, 13.306], [1.377, 8.147, 15.522], [4.426, 5.912, 14.179], [3.394, 12.976, 16.845], [3.456, 14.013, 15.57], [9.465, 0.678, 14.281], [2.885, -1.428, 13.304], [3.457, 8.852, 15.548], [7.924, 3.714, 13.348], [-0.241, 13.918, 15.801], [7.441, 6.599, 14.088], [9.466, 5.864, 14.281], [6.097, -0.272, 13.127]], "held_atoms": [0, 1, 2, 3, 4, 5, 6, 7, 8, 9, 10, 11, 12, 13, 14, 15, 16, 17, 18, 19, 20, 21, 22, 23, 24, 25, 26, 27, 28, 29, 30, 31, 32, 33, 34, 35, 36, 37, 38, 39], "kicked_atoms": [71, 83], "direction_of_the_kick": [0, 0, 1], "moves_of_over_0.2_Å_by_the_end_of_the_trial_at_15.84_eV": {"O 54": [0.11, 0.1, -0.15], "Hf 58": [0.1, -0.21, 0.17], "Hf 59": [0.05, -0.02, -0.2], "O 65": [0.04, 0.03, 0.21], "O 66": [0.11, 0.05, 0.19], "Hf 69": [0.15, -0.21, -0.05], "Hf 71": [1.05, 1.26, 9.26], "O 74": [0.45, 0.77, -0.04], "N 76": [-1.49, -0.32, 4.93], "H 78": [0.3, 0.43, -0.61], "H 79": [-1.97, 1.42, 5.35], "H 80": [0.17, -0.14, 0.2], "F 81": [-0.34, 0.04, 0.03], "F 83": [-1.37, 0.79, 6.55], "H 84": [0.91, 1.26, 0.86], "H 85": [-0.16, -0.47, 0.19], "H 86": [-1.15, -0.24, 4.71], "O 107": [0.03, 0.06, 0.19], "O 108": [-0.12, 0.21, -0.13], "O 112": [-0.06, -0.15, -0.28], "O 114": [0.21, -0.14, -0.24], "Hf 115": [0.25, -0.11, -0.04], "Hf 116": [-0.05, 0.1, -0.38], "Hf 117": [0.3, -0.09, -0.16], "Hf 118": [-0.1, 0.17, -0.1], "O 119": [0.36, 1.93, 7.45], "O 120": [0.28, -0.1, -0.17], "O 121": [3.21, -1.29, 9.28], "O 122": [0.44, -0.01, 0.0], "N 123": [-2.52, 1.42, 1.53], "N 124": [-0.14, 0.04, -0.23], "H 125": [0.08, 0.19, -0.08], "H 126": [-3.36, 2.97, 2.52], "H 127": [0.96, 0.22, -0.01], "H 129": [4.08, -1.22, 9.96], "H 130": [-1.27, 0.59, 0.32], "F 131": [-1.18, -2.29, 0.09], "H 132": [-0.13, 0.06, 0.34], "F 133": [-1.31, -1.26, -0.23], "H 134": [-2.0, 1.95, 0.23], "H 135": [-2.72, -0.05, 2.65], "F 136": [-0.1, -0.34, 0.1], "F 137": [2.43, 4.41, 9.39], "H 138": [-2.78, -1.51, 5.72], "H 140": [-0.41, -0.86, -1.22], "H 141": [0.5, -0.08, 0.0], "F 142": [0.39, -0.22, -0.09], "H 143": [-0.63, 1.62, 6.06]}}, "run_times": ["r²SCAN relaxation in VASP (144 atoms): 523 s on 32 vCPUs (AMD EPYC).", "single point in VASP (r²SCAN), 10 runs (129 to 144 atoms): 97 to 1,883 s each on 32 vCPUs (AMD EPYC, Intel Xeon).", "single points of a free atom or molecule in VASP, in several spin states (r²SCAN), 6 runs (2 to 15 atoms): 138 to 881 s each on 16 vCPUs (AMD EPYC, Intel Xeon).", "a leg of a r²SCAN trajectory in VASP, 28 runs (144 atoms): 578 to 4,996 s each on 32 vCPUs (AMD EPYC, Intel Xeon).", "single points in VASP (r²SCAN, r²SCAN+rVV10, PBEsol, RPBE), 2 runs (142 to 144 atoms): 168 to 600 s each on 32 vCPUs (Intel Xeon).", "single points of a free atom or molecule in VASP, in several spin states (r²SCAN, r²SCAN+rVV10, PBEsol, RPBE) (2 atoms): 165 s on 16 vCPUs (Intel Xeon).", "r²SCAN single point in VASP, with Bader's charges by critic2 (144 atoms): 225 s on 32 vCPUs (AMD EPYC).", "single points in VASP (r²SCAN, HSE06), 2 runs (142 to 144 atoms): 716 to 2,215 s each on 32 vCPUs (AMD EPYC, Intel Xeon).", "single points of a free atom or molecule in VASP, in several spin states (r²SCAN, HSE06) (2 atoms): 172 s on 16 vCPUs (Intel Xeon)."]}